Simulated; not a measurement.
{"formula": "Ca4SnS5", "space_group": "I4/mmm", "property": "spin–orbit splittings at the band edges", "method": {"name": "r²SCAN with spin–orbit coupling", "program": "dft", "known_error": "In our tests on 11 semiconductors with no atom heavier than tellurium, r²SCAN's split-off energies were typically 5% under the measured ones (in Carrier and Wei, arXiv:cond-mat/0403409), while its gaps are usually too narrow, and its spin splittings have had only one test against measurement (Sakano et al., arXiv:1205.3005)."}, "notes": ["The bands, and so the gap, were made self-consistent with spin–orbit coupling, with no atom moved.", "The crystal has an inversion, which with time reversal keeps every level twofold, so no band's spins are split.", "Coordinates of k are in the reciprocal axes of the conventional cell."], "values": {"r²SCAN_gap_without_the_coupling_eV": 0.57, "r²SCAN_gap_with_the_coupling_eV": 0.52, "valence_top_at": "near k = (0.5, 0, 0.33)", "conduction_bottom_at": "near k = (0.5, 0, 0.33)", "valence_spin_splitting_meV": 0, "valence_spin_splitting_coefficient_α_eV_Å": 0, "conduction_spin_splitting_meV": 0, "conduction_spin_splitting_coefficient_α_eV_Å": 0}, "structure": {"cell": {"a": 4.046, "c": 28.675}, "sites": [["Ca", "4e", 0, 0, 0.2008], ["Ca", "4e", 0, 0, 0.3995], ["Sn", "2a", 0, 0, 0], ["S", "2b", 0, 0, 0.5], ["S", "4e", 0, 0, 0.1016], ["S", "4e", 0, 0, 0.2998]], "relaxed_in": "r²SCAN", "starting_structure": "a calculated one, made by putting other elements into a structure from the Materials Project or the Crystallography Open Database and relaxing it with the learned potential PET-OMat"}, "ground_state": {"method": "r²SCAN", "program": "dft", "energy_above_hull_meV_per_atom": 28, "magnetic_order": "none"}, "notes_on_the_results": {"notes": ["Without the coupling, neither edge is a threefold level that lies clear of the other bands, so no split-off energy is given.", "The remaining notes are on the crystal's structure and ground state.", "At its size, the gap in r²SCAN is typically 20 to 40% too narrow, by our tests, and can be under half the real one."]}, "run_times": {"this_property": ["r²SCAN+SOC single point with band energies (10 atoms, 49 k-points, with a search for the band edges over many further k-points): 18 s on 16 vCPUs (AMD EPYC)."]}}